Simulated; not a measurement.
{"film": "amorphous In–Ga–Zn oxide (In:Ga:Zn = 1:2:1)", "defect": "an oxygen vacancy", "method": "Plane-wave PAW DFT in VASP 6.6.1, with the potentials In_d, Ga_d_GW, Zn, O and H, at 450 eV, in a periodic amorphous cell of about 72 metal atoms, made self-consistent at the one k-point (¼, ¼, ¼). Each run begins with a rough one in PBEsol, which in a charged cell gives a BRMIX warning, as it starts from neutral atoms. Every run is a single point at a structure that r²SCAN relaxed in our DFT code, in a cell that a learned potential had quenched. A defect's structure is a minimum from a search about one site. It needn't be the lowest there, nor its charge the stable one. The cell has one defect for about 100 O, and a uniform background cancels any charge. Its O are matched to the perfect film's by the least movement, which also names any vacant site, and a distance from the defect is from the nearest of that site and its H. r²SCAN and LAK are meta-GGAs, and HSE06 is a screened hybrid. A shift is a core electron's binding energy, as XPS sees it, less its element's mean in the perfect cell. An initial-state shift has no hole, and is that of the depth of r²SCAN's 1s level, for the metals too. A shift with the hole comes from the cost in total energy of taking an electron from one atom's O 1s, In 3d, Ga 2p or Zn 2p shell and out of the cell, while the valence electrons relax, without spin, and the atoms and the other core electrons are held. That cost less the 1s level's depth is set against its mean over eight O, or two atoms of that metal, drawn at random from the perfect cell, and the difference is added to the initial-state shift. A defect's cell is aligned with the perfect one on the levels of the half of the atoms that lie furthest from the defect. The atoms described are any hydroxyl's O, the nearest metal to any H on metal and, where electrons are trapped, the nearby metal or pair of metals whose spheres gain most s electrons in r²SCAN. Beside an H, those must also match the metals that hold the electrons in our DFT code. If that leaves no O or no metal, the most changed one is added, which is that within 4 Å whose 1s level the defect moves most, up or down. In, Ga and Zn count as bonded to O within 2.65, 2.35 and 2.5 Å, and to H within 2.45, 2.2 and 2.25, and H to O within 1.3.", "film's_making": "The film is modelled by 8 cubic, periodic and stoichiometric cells of 171 atoms, with no surface and no hydrogen of their own. A learned potential cooled each from a melt, at 10 K/ps from 1,900 to 700 K, at no pressure. r²SCAN relaxed the cells to zero pressure, though a cube keeps a shear stress of about 1 GPa, and aged them: it put a vacancy (neutral, and +2) or a proton at each O, or a hydride beside each metal atom, relaxed, undid that and relaxed again, and kept any form that was over 0.04 eV lower with no O–O or metal–metal bond. A wider search can still find lower ones. A sputtered or ALD film isn't made so, and its structure may differ.", "known_errors": "An initial-state shift can have the wrong sign beside a defect: in our first 450 or so defects, r²SCAN's hole added 0.4 to 1.0 eV at a hydroxyl, and took 0.3 to 1.0 eV from a metal with trapped electrons, 0.2 ± 0.1 from a hydride's metal and 0.1 ± 0.2 from an O beside a vacancy. Beside a charged defect that was alone, with no free carriers, the shifts would be roughly 0.2 eV higher for each positive charge and lower for each negative one, which can be 100% of them, and that isn't added. The few drawn atoms leave the zero of the shifts with a hole unsure by about 0.04 eV, or 8% of a shift of 0.5 eV. In five defects' cells, a cutoff of 600 eV or four k-points moved r²SCAN's shifts by at most 0.01 eV, or 2% of their mean size. Between gases, such shifts were within about 5% of those of PySCF with all electrons, though each metal had only two or three gases. No larger cell was tried, and no second code has repeated a film.", "lab_check": "Against hydroxyls' measured O 1s shifts in eight crystalline hydroxides and oxyhydroxides, r²SCAN's were 14% (0.16 eV) off on average, mostly too small, which passes our bar of 25%. LAK's and HSE06's were 12% off. In amorphous InGaZnO₄, ZnGa₂O₄ and ZnAl₂O₄, seven separations of O 1s from a metal's line, less the same in that metal's own oxide, were 92% (0.23 eV) off in r²SCAN, which misses that bar, though the sources themselves scatter by 0.1 to 0.3 eV. The shifts of metal–metal bonds in GaSe and InSe had the right sign and were 33% too small, but are too few for a test. No shift at a vacancy or a hydride was checked.", "series": "XPS shifts: oxygen vacancies in amorphous In–Ga–Zn oxide (In:Ga:Zn = 1:2:1)", "cell": {"name": "cell 5, site 151", "atoms_with_no_defect": "In18 Ga36 Zn18 O99", "side_Å": 13.03, "film's_density_g/cm³": 5.66}, "charge": "+2", "metals_about_the_vacant_site_in_the_perfect_film": "Ga2Zn2", "atoms_within_4_Å_of_the_defect_or_described_below,_by_their_numbers_in_this_cell,_xyz_in_Å": "the vacant site: 0.00 0.00 0.00; Ga 29: -2.04 -0.29 0.40; O 123: -1.48 1.38 0.77; Zn 66: 0.26 -0.17 -2.19; O 73: 1.33 -1.73 -0.98; O 75: -1.32 -2.00 0.28; Zn 69: 0.35 2.06 1.30; Ga 44: 0.47 -2.47 0.46; O 139: 2.01 1.09 1.59; O 120: 0.77 -1.82 2.13; O 104: 2.03 0.44 -2.38; O 153: -1.07 -1.33 -2.73; O 74: -3.08 -0.18 -1.07; Ga 38: 3.09 -0.61 -1.21; O 99: -0.81 1.53 -2.92; O 78: 0.40 3.47 -0.07; In 17: 2.46 -0.68 2.57; O 92: -3.02 -0.58 1.97; Zn 71: -0.23 3.14 -1.96; Zn 58: -2.65 1.34 -2.25; O 136: 3.66 -1.22 0.54; Zn 54: -1.97 1.09 3.19; O 146: -0.54 2.51 3.00; In 2: -2.77 -2.15 -1.87", "atoms": [{"line": "O 1s of atom 123", "is": "the most changed O within 4 Å", "neighbours_(and_how_many_O_each_metal_has)": "Ga at 1.80 Å (4 O), Ga at 1.97 Å (5 O), Zn at 2.03 Å (4 O), Zn at 2.49 Å (5 O)", "from_the_defect_Å": 2.17, "in_the_perfect_film": "Ga at 1.84 Å (5 O), Ga at 1.86 Å (5 O), Zn at 2.08 Å (5 O), Zn at 2.09 Å (4 O)", "moved_from_there_Å": 0.42, "initial-state_shift_in_r²SCAN_eV": 0.54, "of_which_the_change_from_the_perfect_film_eV": 0.87, "shift_with_the_hole_eV": {"r²SCAN": 0.43, "LAK": 0.43, "HSE06": 0.45}}, {"line": "Zn 2p of atom 66", "is": "the most changed metal within 4 Å", "neighbours": "O at 1.85, 1.88, 2.13 and 2.25 Å; nearest metal Ga at 3.03 Å", "from_the_defect_Å": 2.21, "in_the_perfect_film": "O at 1.91, 1.93, 1.98 and 2.12 Å; nearest metal Ga at 2.98 Å", "moved_from_there_Å": 0.28, "initial-state_shift_in_r²SCAN_eV": 0.96, "of_which_the_change_from_the_perfect_film_eV": 1.02, "shift_with_the_hole_eV": {"r²SCAN": 0.66, "LAK": 0.68, "HSE06": 0.66}}], "other_atoms_within_4_Å": {"columns": "the atom (and its neighbours), its distance from the defect in Å, its initial-state shift in r²SCAN, and the change in that from the perfect film, in eV", "rows": ["Ga 29 (4 O, was 5 O) 2.10 0.38 0.70", "O 73 (Ga3Zn, was Ga3) 2.39 0.80 0.71", "O 75 (In2Ga2) 2.42 1.00 0.71", "Zn 69 (4 O, was 5 O) 2.46 -0.05 0.36", "Ga 44 (4 O) 2.55 0.77 0.55", "O 139 (In2Zn) 2.78 -0.14 0.29", "O 120 (InGa2) 2.91 0.43 0.07", "O 104 (InGaZn) 3.16 0.18 0.30", "O 153 (In2Zn) 3.22 -0.32 0.32", "O 74 (InGaZn) 3.27 0.04 0.31", "Ga 38 (5 O) 3.37 0.27 0.17", "O 99 (GaZn3) 3.39 1.07 0.04", "O 78 (GaZn3) 3.49 0.45 0.05", "In 17 (5 O) 3.62 0.46 0.06", "O 92 (InGa2Zn, was InGa2) 3.66 0.84 0.61", "Zn 71 (4 O) 3.71 0.36 -0.06", "Zn 58 (4 O) 3.73 0.45 0.03", "O 136 (InGa2Zn) 3.89 0.66 0.14", "Zn 54 (5 O, was 4 O) 3.91 0.39 0.26", "O 146 (InGaZn2) 3.95 -0.20 0.27", "In 2 (6 O) 3.97 -0.11 0.17"]}, "initial-state_shifts_in_r²SCAN_of_the_cell's_98_O": {"mean_change_from_the_perfect_film_of_the_13_within_4_Å_eV": 0.36, "greatest_eV": {"here": 1.3, "at_the_same_sites_in_the_perfect_film": 1.03}, "number_over_+0.8_eV": {"here": 6, "at_the_same_sites_in_the_perfect_film": 4}}, "rough_addition_to_the_shifts_beside_the_defect_if_it_were_alone,_with_no_background_or_free_carriers,_as_a_point_charge_in_the_film's_calculated_static_permittivity_eV": 0.42, "mean_seconds_for_one_hole_on_16_vCPUs,_with_the_last_two_starting_from_r²SCAN's_orbitals": {"the start in PBEsol": 258, "r²SCAN": 408, "LAK": 444, "HSE06": 2661}, "run_times": ["r²SCAN ground state, with core levels and field gradients, in VASP, 2 runs (170 to 171 atoms): 551 to 741 s each on 16 vCPUs (AMD EPYC).", "single points with a core hole in r²SCAN, then LAK, then HSE06, in VASP, 2 runs (170 atoms): 3,466 to 4,081 s each on 16 vCPUs (AMD EPYC).", "LAK ground state, with core levels and field gradients, in VASP (170 atoms): 1,132 s on 16 vCPUs (AMD EPYC).", "HSE06 ground state, with core levels and field gradients, in VASP (170 atoms): 2,402 s on 16 vCPUs (AMD EPYC)."]}